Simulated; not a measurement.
{"series": "Loss of NH2 from Ti(NH2)ₙ(NMe2)₄₋ₙ as a radical, in the gas", "what_changes": "the number of NH2 ligands, n", "about": "These values are gathered from the members' own records, and the series may have further members that aren't given here. A pair of members is compared in the methods that have both. The methods disagree on it if two put it in opposite orders, each by more than any stated margin, and it's otherwise too close to tell if one is within that margin. Signs are counted likewise. A percentage is null where the mean size is within the margin. Agreement between methods doesn't show that they're right.", "quantities": [{"quantity": "the reaction's enthalpy at 298 K, in kJ/mol", "methods_and_checks": ["Single points, in Gaussian bases, on PBE0-D3(BJ) structures, with shared vibrational and spin–orbit terms. CCSD(T) is in a triple-zeta basis, with MP2's correction to quadruple zeta. A member may never have been made. The check that follows covers only the members that are marked as within it. On 30 measured transition metals' bond enthalpies (nearly all to F, Cl or methyl, and none of them to Zr or Hf), ωB97M-V is off by a mean of 18 kJ/mol (4.8%), and passes the marks that were set beforehand."], "members": [{"member": "Ti(NH2)(NMe2)3", "ωB97M-V": 365.7, "PBE0-D3(BJ)": 363.9, "r²SCAN-D4": 374.7, "ωB97M(2)": 385.5, "CCSD(T)": 388.2}, {"member": "Ti(NH2)2(NMe2)2", "ωB97M-V": 358.6, "PBE0-D3(BJ)": 356.3, "r²SCAN-D4": 367.8, "ωB97M(2)": 376.4, "CCSD(T)": 379.4}, {"member": "Ti(NH2)3(NMe2)", "ωB97M-V": 350.3, "PBE0-D3(BJ)": 349.1, "r²SCAN-D4": 360.9, "ωB97M(2)": 367.4, "CCSD(T)": 370.8}, {"member": "Ti(NH2)4", "ωB97M-V": 345.2, "PBE0-D3(BJ)": 344.7, "r²SCAN-D4": 357.3, "ωB97M(2)": 360.5, "CCSD(T)": 364.4}], "agreement": {"margin": 4.0, "all methods": {"on_each_member's_sign": {"agree": 4, "disagree": 0}, "on_each_pair's_order": {"agree": 5, "disagree": 0, "too_close_to_tell": 1}}, "PBE0-D3(BJ) against ωB97M-V": {"on_each_member's_sign": {"agree": 4, "disagree": 0}, "on_each_pair's_order": {"agree": 6, "disagree": 0}, "mean_difference": -1.45, "mean_absolute_difference_as_percent_of_the_mean_size": 0.4, "mean_absolute_difference_in_changes_between_members_as_percent_of_their_mean_size": 8.6}, "r²SCAN-D4 against ωB97M-V": {"on_each_member's_sign": {"agree": 4, "disagree": 0}, "on_each_pair's_order": {"agree": 5, "disagree": 0, "too_close_to_tell": 1}, "mean_difference": 10.2, "mean_absolute_difference_as_percent_of_the_mean_size": 2.9, "mean_absolute_difference_in_changes_between_members_as_percent_of_their_mean_size": 15.3}, "ωB97M(2) against ωB97M-V": {"on_each_member's_sign": {"agree": 4, "disagree": 0}, "on_each_pair's_order": {"agree": 6, "disagree": 0}, "mean_difference": 17.5, "mean_absolute_difference_as_percent_of_the_mean_size": 4.9, "mean_absolute_difference_in_changes_between_members_as_percent_of_their_mean_size": 20.3}, "CCSD(T) against ωB97M-V": {"on_each_member's_sign": {"agree": 4, "disagree": 0}, "on_each_pair's_order": {"agree": 6, "disagree": 0}, "mean_difference": 20.7, "mean_absolute_difference_as_percent_of_the_mean_size": 5.8, "mean_absolute_difference_in_changes_between_members_as_percent_of_their_mean_size": 14.6}}}, {"quantity": "the length of the bond that breaks, in Å", "methods_and_checks": ["Relaxed in PBE0-D3(BJ), in the DFT code. On 33 measured gas-phase bond lengths, PBE0-D3(BJ) is off by a mean of 0.009 Å (0.5%), and passes the marks that were set beforehand."], "members": [{"member": "Ti(NH2)(NMe2)3", "PBE0-D3(BJ)": 1.921}, {"member": "Ti(NH2)2(NMe2)2", "PBE0-D3(BJ)": 1.913}, {"member": "Ti(NH2)3(NMe2)", "PBE0-D3(BJ)": 1.906}, {"member": "Ti(NH2)4", "PBE0-D3(BJ)": 1.893}]}]}